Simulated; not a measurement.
{"formula": "VNiPt2", "space_group": "Pmmn", "property": "plasma frequency and Fermi velocity", "method": {"name": "r²SCAN", "program": "The DFT code and BoltzTraP2 26.3.1", "known_error": "In our tests on 28 metals, its plasma frequencies missed the measured ones by 13% in the median and were mostly too high, most of all in the magnets Fe and FeSn, at 1.7 and 2.6 times the measured."}, "notes": ["BoltzTraP2 interpolated the bands from 784 irreducible k-points. The sums over the Fermi surface are at 300 K, without spin–orbit coupling. The plasma frequency is Drude's, unscreened. All electrons are taken to have one mean free path λ, which isn't calculated. Correlations that make electrons heavier are left out."], "values": {"plasma_frequency_eV": 3.57, "rms_fermi_velocity_1e5_m_per_s": 3.3, "resistivity_times_mean_free_path_1e-16_ohm_m2": 13.8, "lowest_plasma_frequency_eV": 2.66, "highest_plasma_frequency_eV": 4.24, "resistivity_times_mean_free_path_along_best_axis_1e-16_ohm_m2": 9.79, "resistivity_times_mean_free_path_along_worst_axis_1e-16_ohm_m2": 24.1}, "structure": {"origin_choice": 2, "cell": {"a": 4.306, "b": 5.371, "c": 4.632}, "sites": [["V", "2a", 0.25, 0.25, 0.1567], ["Ni", "2b", 0.25, 0.75, 0.1663], ["Pt", "4e", 0.25, 0.0008, 0.6818]], "relaxed_in": "r²SCAN", "starting_structure": "a calculated one from the Alexandria database"}, "ground_state": {"method": "r²SCAN", "program": "dft", "energy_above_hull_meV_per_atom": 0, "magnetic_order": "none"}, "notes_on_the_results": {"notes": ["The plasma frequency is 4.24 eV along a, 3.65 along b and 2.66 along c, with a root mean square of 3.57. On their own k-mesh, these sums have 0.60 states per eV and atom at the Fermi level.", "The resistivity times λ is 9.79 × 10⁻¹⁶ Ω m² along a, 13.5 along b and 24.1 along c, with a harmonic mean of 13.8."]}, "run_times": {"this_property": ["r²SCAN single point with band energies (8 atoms, 420 k-points, bands at 128 k-points): 20 s on 4 vCPUs (AMD EPYC).", "r²SCAN single point with band energies, 4 runs (8 atoms, 420 k-points): from 9 s (bands at 322 k-points) to 16 s (bands at 784 k-points) on 16 vCPUs (AMD EPYC), summing to 49 s.", "BoltzTraP2, band interpolation and Boltzmann transport, 3 runs (8 atoms, 7 bands): from 4 s (128 irreducible k-points) to 6 s (784 irreducible k-points) on 4 vCPUs (AMD EPYC), summing to 15 s.", "Together these used 15 vCPU-minutes."]}}